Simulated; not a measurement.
{"layers_of": "NH", "formula": "HN", "series": "Only the coverage changes.", "face": "IrSi(011)", "about": "Part of a network of reactions for the thermal atomic layer deposition of IrSi on itself. The slab was cut from the crystal at rev-vdW-DF2's lattice (a = 5.556, b = 3.295, c = 6.265 Å), and is 7.4 Å thick, with its lowest 50% of atoms held and Si outermost. In rev-vdW-DF2 it had the lowest surface energy, by only 1 to 3%, of 38 endings of 9 low-index faces that aren't polar, each in its smallest cell, at chemical potentials midway between those of the film's equilibria with its two neighbouring solids. In rev-vdW-DF2's tests of this slab with Cl, CO and an adatom, a finer k-mesh than the energies' moved an energy of adsorption by up to 0.03 eV (1.6%), and more held layers by 0.07 eV (4.1%), where the percentages are of those energies' mean size.", "method": "Plane-wave PAW DFT in our DFT code. rev-vdW-DF2 made the structures and vibrations, from starts that learned potentials proposed, and r²SCAN+rVV10, optB88-vdW and RPBE are single points on those structures. optB88-vdW is close kin to rev-vdW-DF2, so their agreement shows little. RPBE has no dispersion, so it binds large fragments too weakly, to the slab and to each other. A star marks what is adsorbed. Energies are electronic, with no zero-point energy unless they say so. PET-MAD ran with D3 dispersion. The slab is Ir48Si48, with its lowest 48 atoms held, in a cell of 1.57 nm² by 25 Å, with a dipole correction. Its k-mesh is 2×2 shifted for structures and 2×2 shifted for energies, which are extrapolated from a Gaussian smearing of 0.2 eV. Each energy had a search for lower electronic states. rev-vdW-DF2's also tested for a magnet, and the other methods have spin only where it found one. Each layer is the lowest that was found with every copy whole and touching the slab, and with no atom of the slab over about 1.8 Å from its site. It has to repeat with the cell, so an order that doesn't fit is missed. Copies may not come within bonding distance, of about 1.25 single bonds, except by metal, Si or B atoms, or as bare P. Nothing here tests a layer against breaking up, or against a compound of the film.", "known_errors": ["Against 9 binding energies of H, O and small molecules on Ru, Rh and Ir, derived from measurements, the mean absolute error was 0.33 eV (29% of the mean size) in rev-vdW-DF2, 0.49 (43%) in r²SCAN+rVV10, 0.33 (29%) in optB88-vdW and 0.29 (25%) in RPBE. In rev-vdW-DF2, all of them were too strong. RPBE's error is mostly that of NH₃ and two alkanes, which it binds too weakly or not at all. In rev-vdW-DF2, 7 differences between them of over 0.2 eV (0.61 on average) were 25% off, and 100% had the right sign. So rev-vdW-DF2 missed our pass mark (0.2 eV and 25%, with differences under 50% off and 85% right in sign). Trends between faces are barely tested. No measured case had a halogen, a precursor or a large ligand, or was on Mo or a compound.", "Against the 7 densest layers seen in vacuum on Ru and Rh, the mean absolute error was 0.10 of a layer (17% of the mean size) in rev-vdW-DF2, 0.14 (23%) in r²SCAN+rVV10, 0.10 (17%) in optB88-vdW and 0.08 (14%) in RPBE. Ours end where one more molecule binds by under 30 kT, partly at assumed temperatures, and Cl's and Br's were 56% and 31% too dense in rev-vdW-DF2, though slow sticking may limit the measured ones. Against 2 measured falls of binding with coverage on Ru, the mean absolute error was 0.18 eV (41% of the mean size) in rev-vdW-DF2, 0.15 (34%) in r²SCAN+rVV10, 0.18 (40%) in optB88-vdW and 0.07 (16%) in RPBE. So rev-vdW-DF2 met our pass mark (20% in the layers, and 0.2 eV and 50% in the falls). No measured case was of a large ligand, or on Mo or a compound.", "For 42 random fragments and faces, a search twice as long from another seed differed by 0.010 eV a copy on average over 216 counts (4% of their mean change with coverage), and 0.24 at worst, where no atom of the slab had moved by over 0.8 Å. Where one had, it was 0.037 eV a copy on average over 69 counts (11% of their mean change with coverage), and 0.23 at worst.", "In 54 random cases with no spin in the narrower cells, VASP's r²SCAN+rVV10 gave the changes in a copy's mean energy with coverage within 0.011 eV of this program's on average (2.4% of their mean size), and 0.05 eV at worst."], "search": "At each count the learned potential PET-MAD began 80 to 112 relaxations, of ordered and random arrangements and of changes to the lowest. Another learned potential also ranked the lowest, with short anneals. DFT relaxed up to 4 of each count, and a lower one may exist.", "reaction": "NH3(g) → NH* + H2(g)", "how_to_read": "A further copy's energy is the mean for those added since the row before. Structures have z from the clean slab's highest atom. Distances between copies leave out H. Only the last listed copy vibrates, with everything else still, and it needn't be a typical one.", "clean_face_in_rev-vdW-DF2": {"sides_Å": [[13.18, 0.0], [-5.57, 11.94]], "repeats_of_its_smallest_cell": 4, "work_function_eV": 4.95, "highest_atoms_Å": "Si 3.93 8.14 -1.54; Si -0.75 11.13 -1.54; Si 8.62 5.16 -1.54; Si 0.13 2.17 -1.54; Si 5.28 11.49 -1.54; Si 6.16 2.53 -1.54; Si -3.21 8.50 -1.54; Si 1.47 5.52 -1.54; Ir 6.87 0.32 -0.82; Ir 2.18 3.30 -0.82; Ir 5.99 9.27 -0.82; Ir -2.50 6.29 -0.82; Ir 1.63 7.85 -0.82; Ir -3.06 10.84 -0.82; Ir 6.31 4.87 -0.82; Ir 11.00 1.88 -0.82; Ir 7.51 11.87 -0.60; Ir 8.39 2.92 -0.60; Ir -0.98 8.88 -0.60; Ir 3.71 5.90 -0.60; Ir 3.34 10.33 -0.60; Ir 4.22 1.38 -0.60; Ir 8.02 7.35 -0.60; Ir -0.47 4.36 -0.60; Si 1.00 10.04 0.00; Si 1.89 1.09 0.00; Si 5.69 7.06 0.00; Si 10.38 4.07 0.00; Si 9.12 0.68 0.00; Si 4.43 3.66 0.00; Si 8.24 9.63 0.00; Si -0.25 6.65 0.00"}, "layers": [{"copies": 1, "per_nm²": 0.6, "each_further_copy_eV": {"rev-vdW-DF2": 0.5, "r²SCAN+rVV10": 0.4, "optB88-vdW": 0.54, "RPBE": 0.93, "range": "0.53 eV, 89% of their mean size (0.14 eV without RPBE)", "signs": "agree"}, "in_rev-vdW-DF2": {"copies_by_their_bonds": {"N to 1 Ir and 1 Si": 1}, "bonds_to_the_slab_Å": {"N–Ir": "2.12", "N–Si": "1.73"}, "mean_bader_charge_e": -1.05, "work_function_eV": 5.03, "largest_move_of_a_slab_atom_Å": 0.18, "the_last_copy's_wavenumbers_cm-1": "217 392 623 762 929 3332", "structure_Å": "N -0.34 9.64 1.13; H -0.88 10.48 1.38"}}, {"copies": 4, "per_nm²": 2.5, "each_further_copy_eV": {"rev-vdW-DF2": 0.39, "r²SCAN+rVV10": 0.33, "optB88-vdW": 0.4, "RPBE": 0.89, "range": "0.56 eV, 111% of their mean size (0.07 eV without RPBE)", "signs": "agree"}, "mean_of_all_copies_eV": {"rev-vdW-DF2": 0.42, "r²SCAN+rVV10": 0.35, "optB88-vdW": 0.44, "RPBE": 0.9}, "in_rev-vdW-DF2": {"copies_by_their_bonds": {"N to 2 Ir and 1 Si": 2, "N to 1 Ir and 1 Si": 2}, "bonds_to_the_slab_Å": {"N–Ir": "2.09 to 2.22", "N–Si": "1.72 to 1.76"}, "to_the_nearest_other_copy_Å": "2.92 to 2.93", "mean_bader_charge_e": -1.04, "work_function_eV": 4.81, "largest_move_of_a_slab_atom_Å": 0.4, "the_last_copy_is_bonded": "N to 2 Ir and 1 Si", "the_last_copy's_wavenumbers_cm-1": "353 451 615 629 850 3429", "structure_Å": "N 6.75 9.98 0.64; H 6.30 10.32 1.50; N 4.31 6.54 1.14; H 3.77 7.38 1.40; N 0.51 0.57 1.14; H -0.04 1.41 1.40; N 2.95 4.01 0.64; H 2.50 4.35 1.50"}}, {"copies": 8, "per_nm²": 5.1, "each_further_copy_eV": {"rev-vdW-DF2": 0.31, "r²SCAN+rVV10": 0.28, "optB88-vdW": 0.27, "RPBE": 0.76, "range": "0.49 eV, 121% of their mean size (0.04 eV without RPBE)", "signs": "agree"}, "mean_of_all_copies_eV": {"rev-vdW-DF2": 0.36, "r²SCAN+rVV10": 0.31, "optB88-vdW": 0.35, "RPBE": 0.83}, "in_rev-vdW-DF2": {"copies_by_their_bonds": {"N to 1 Ir and 1 Si": 5, "N to 2 Ir and 1 Si": 3}, "bonds_to_the_slab_Å": {"N–Ir": "2.07 to 2.23", "N–Si": "1.71 to 1.76"}, "to_the_nearest_other_copy_Å": "2.93 to 3.38", "mean_bader_charge_e": -1.06, "work_function_eV": 4.62, "largest_move_of_a_slab_atom_Å": 0.72, "the_last_copy_is_bonded": "N to 1 Ir and 1 Si", "the_last_copy's_wavenumbers_cm-1": "226 343 627 754 881 3358", "structure_Å": "N 9.01 3.46 1.15; H 8.39 4.20 1.48; N 2.81 3.96 0.59; H 2.19 4.32 1.32; N 6.78 10.01 0.61; H 6.27 10.31 1.45; N 10.50 0.84 1.14; H 10.28 1.62 1.78; N 4.32 6.49 1.15; H 3.75 7.29 1.44; N 7.58 0.96 0.60; H 7.09 1.38 1.39; N 5.75 3.86 1.16; H 5.51 4.64 1.79; N -0.06 5.11 1.10; H -0.76 4.92 1.84"}}, {"copies": 12, "per_nm²": 7.6, "each_further_copy_eV": {"rev-vdW-DF2": 0.21, "r²SCAN+rVV10": 0.17, "optB88-vdW": 0.16, "RPBE": 0.69, "range": "0.53 eV, 172% of their mean size (0.05 eV without RPBE)", "signs": "agree"}, "mean_of_all_copies_eV": {"rev-vdW-DF2": 0.31, "r²SCAN+rVV10": 0.27, "optB88-vdW": 0.29, "RPBE": 0.78}, "in_rev-vdW-DF2": {"copies_by_their_bonds": {"N to 1 Ir and 1 Si": 8, "N to 2 Ir and 1 Si": 4}, "bonds_to_the_slab_Å": {"N–Ir": "2.09 to 2.23", "N–Si": "1.71 to 1.74"}, "to_the_nearest_other_copy_Å": "2.96 to 2.97", "mean_bader_charge_e": -1.08, "work_function_eV": 4.59, "largest_move_of_a_slab_atom_Å": 0.73, "the_last_copy_is_bonded": "N to 1 Ir and 1 Si", "the_last_copy's_wavenumbers_cm-1": "269 368 640 748 882 3360", "structure_Å": "N 6.64 9.89 0.60; H 6.15 10.32 1.39; N 0.51 0.46 1.13; H -0.12 1.21 1.45; N 9.00 3.45 1.13; H 8.37 4.19 1.45; N 1.08 6.82 1.15; H 0.82 7.60 1.77; N 10.45 0.85 1.14; H 10.19 1.62 1.77; N -3.61 9.80 1.14; H -3.86 10.58 1.77; N 5.76 3.83 1.14; H 5.51 4.61 1.77; N 7.53 0.94 0.60; H 7.03 1.36 1.39; N 2.84 3.92 0.60; H 2.35 4.35 1.39; N -0.37 9.42 1.13; H -1.00 10.17 1.45; N -1.84 6.91 0.60; H -2.34 7.33 1.39; N 4.31 6.43 1.13; H 3.68 7.18 1.45"}}, {"copies": 16, "per_nm²": 10.2, "mean_of_all_copies_eV": {"rev-vdW-DF2": 0.27, "r²SCAN+rVV10": 0.25, "optB88-vdW": 0.21, "RPBE": 0.74}, "in_rev-vdW-DF2": {"copies_by_their_bonds": {"N to 1 Ir and 1 Si": 7, "N to 2 Ir and 1 Si": 4, "N to 2 Si": 3, "N to 1 Ir and 2 Si": 2}, "bonds_to_the_slab_Å": {"N–Ir": "2.05 to 2.26", "N–Si": "1.72 to 1.87"}, "to_the_nearest_other_copy_Å": "2.67 to 3.04", "mean_bader_charge_e": -1.17, "work_function_eV": 4.07, "largest_move_of_a_slab_atom_Å": 1.36, "the_last_copy_is_bonded": "N to 2 Ir and 1 Si", "the_last_copy's_wavenumbers_cm-1": "463 520 675 932 1013 3129", "structure_Å": "N -0.48 9.44 1.07; H -0.32 8.65 1.72; N -1.56 4.55 1.83; H -1.83 4.63 2.81; N -3.44 10.67 1.25; H -2.56 10.21 1.59; N 9.00 3.44 1.00; H 8.38 4.14 1.41; N 6.76 9.94 0.66; H 6.21 10.45 1.37; N 2.80 3.90 0.51; H 2.12 4.16 1.24; N 2.23 10.57 1.79; H 2.49 10.01 2.61; N 3.20 1.51 1.94; H 3.00 1.65 2.94; N 4.38 6.41 1.20; H 3.84 7.25 1.48; N 0.57 0.85 0.63; H -0.05 0.97 1.44; N 7.55 0.97 0.54; H 6.95 1.34 1.28; N 5.51 3.53 0.96; H 5.39 4.29 1.64; N 10.32 0.60 1.11; H 10.18 1.36 1.79; N 0.79 6.68 1.15; H 1.60 6.22 1.57; N 8.67 7.87 1.07; H 8.05 7.61 1.84; N -1.84 6.92 0.46; H -2.61 7.20 1.11"}}, {"copies": 20, "per_nm²": 12.7, "mean_of_all_copies_eV": {"rev-vdW-DF2": 0.4, "r²SCAN+rVV10": 0.38, "optB88-vdW": 0.34, "RPBE": 0.9}, "in_rev-vdW-DF2": {"copies_by_their_bonds": {"N to 1 Ir and 1 Si": 11, "N to 2 Ir and 1 Si": 5, "N to 2 Si": 3, "N to 1 Ir and 2 Si": 1}, "bonds_to_the_slab_Å": {"N–Ir": "1.98 to 2.25", "N–Si": "1.67 to 1.79"}, "to_the_nearest_other_copy_Å": "2.52 to 2.90", "mean_bader_charge_e": -1.15, "work_function_eV": 4.17, "largest_move_of_a_slab_atom_Å": 1.73, "the_last_copy_is_bonded": "N to 1 Ir and 1 Si", "the_last_copy's_wavenumbers_cm-1": "276 425 587 771 945 3373", "structure_Å": "N 8.72 7.83 1.15; H 8.01 7.69 1.89; N 0.52 0.82 0.92; H 0.37 1.84 0.88; N -3.37 10.66 1.20; H -2.39 10.26 1.41; N 10.83 2.06 0.84; H 11.63 1.90 1.46; N 6.52 5.98 0.57; H 6.98 5.56 1.39; N 1.75 9.38 0.56; H 2.27 9.18 1.43; N 3.20 1.45 2.00; H 2.99 1.63 2.98; N 3.87 5.84 1.66; H 2.99 6.29 1.96; N -1.69 6.90 0.51; H -2.38 7.13 1.25; N 9.86 4.77 0.92; H 9.33 5.43 1.49; N 1.02 11.67 2.11; H 1.20 11.40 3.08; N -0.93 9.62 1.14; H -0.78 8.94 1.89; N 8.12 2.20 1.53; H 7.20 2.69 1.61; N 2.77 3.78 0.49; H 2.06 4.06 1.18; N 1.13 7.00 1.58; H 0.91 7.85 2.10; N -0.20 4.49 1.10; H -1.09 4.30 1.59; N 5.50 3.41 1.01; H 5.25 4.19 1.65; N 7.03 10.10 0.51; H 6.51 10.27 1.37; N 3.62 11.36 1.02; H 4.50 11.88 0.94; N 5.21 8.44 1.05; H 4.46 9.04 1.42"}}, {"copies": 21, "per_nm²": 13.3, "mean_of_all_copies_eV": {"rev-vdW-DF2": 0.41, "r²SCAN+rVV10": 0.38, "optB88-vdW": 0.36, "RPBE": 0.92}, "in_rev-vdW-DF2": {"copies_by_their_bonds": {"N to 1 Ir and 1 Si": 9, "N to 2 Ir and 1 Si": 8, "N to 2 Si": 3, "N to 1 Ir and 2 Si": 1}, "bonds_to_the_slab_Å": {"N–Ir": "2.03 to 2.26", "N–Si": "1.71 to 1.85"}, "to_the_nearest_other_copy_Å": "2.36 to 2.84", "mean_bader_charge_e": -1.13, "work_function_eV": 4.12, "largest_move_of_a_slab_atom_Å": 1.56, "the_last_copy_is_bonded": "N to 1 Ir and 1 Si", "the_last_copy's_wavenumbers_cm-1": "319 434 667 682 1112 3330", "structure_Å": "N 6.54 5.98 0.54; H 7.05 5.51 1.29; N 2.03 8.75 0.44; H 2.57 8.19 1.12; N 3.68 6.41 1.14; H 3.68 5.65 1.83; N 2.12 10.84 2.06; H 1.74 11.37 2.85; N 10.19 0.62 1.03; H 11.03 0.08 1.30; N -2.22 7.15 0.68; H -3.10 7.46 1.16; N 5.57 3.42 0.84; H 5.80 3.98 1.67; N -3.13 10.76 1.15; H -2.19 10.32 1.38; N 1.01 1.18 0.29; H 0.42 1.59 1.03; N 0.12 7.07 0.39; H 0.53 7.56 1.20; N 8.48 3.64 1.05; H 8.45 2.95 1.82; N 7.54 1.02 0.46; H 6.87 1.37 1.16; N 11.19 2.93 0.43; H 11.51 2.44 1.27; N 2.82 3.83 0.37; H 2.05 4.14 1.01; N -2.31 5.06 2.12; H -1.99 4.46 2.89; N -0.59 9.63 1.19; H -0.62 9.01 2.01; N 0.23 4.59 1.17; H -0.07 3.83 1.79; N 3.38 1.56 1.96; H 3.00 1.84 2.87; N 7.26 10.90 1.34; H 6.45 10.27 1.50; N 5.52 8.66 1.23; H 4.65 9.12 1.56; N 8.42 8.18 1.02; H 7.69 8.00 1.73"}}, {"copies": 22, "per_nm²": 14.0, "mean_of_all_copies_eV": {"rev-vdW-DF2": 0.52, "r²SCAN+rVV10": 0.52, "optB88-vdW": 0.46, "RPBE": 1.04}, "in_rev-vdW-DF2": {"copies_by_their_bonds": {"N to 2 Ir and 1 Si": 9, "N to 1 Ir and 1 Si": 8, "N to 2 Si": 3, "N to 2 Ir and 2 Si": 1, "N to 1 Ir and 2 Si": 1}, "bonds_to_the_slab_Å": {"N–Ir": "2.03 to 2.32", "N–Si": "1.68 to 2.36"}, "to_the_nearest_other_copy_Å": "2.53 to 2.86", "mean_bader_charge_e": -1.13, "work_function_eV": 3.9, "largest_move_of_a_slab_atom_Å": 1.57, "the_last_copy_is_bonded": "N to 1 Ir and 1 Si", "the_last_copy's_wavenumbers_cm-1": "324 401 660 742 902 3381", "structure_Å": "N -1.62 7.04 0.52; H -2.31 7.22 1.27; N 1.68 9.54 0.42; H 2.17 9.27 1.29; N 5.26 0.30 0.56; H 5.58 1.04 1.20; N 1.71 11.69 1.97; H 2.06 11.42 2.89; N 8.80 7.90 1.19; H 8.18 7.72 1.99; N -0.11 4.62 1.18; H -0.92 4.45 1.80; N 9.98 5.04 1.03; H 9.28 5.68 1.41; N 2.89 1.59 2.10; H 2.46 1.87 2.98; N 3.79 6.03 1.76; H 2.85 6.43 1.98; N 4.61 8.75 0.76; H 4.99 9.27 1.56; N 4.09 11.83 0.26; H 4.80 11.63 0.98; N 6.98 10.04 0.50; H 6.50 10.35 1.36; N 0.37 0.77 0.92; H 0.19 1.78 0.89; N 2.56 3.94 0.49; H 1.76 4.24 1.10; N 9.15 1.94 1.99; H 8.73 2.09 2.91; N 7.64 3.68 0.90; H 7.07 3.08 1.52; N 6.41 6.39 0.84; H 6.83 6.18 1.75; N 5.18 3.44 1.40; H 4.95 4.20 2.08; N 11.09 2.79 0.38; H 11.56 2.29 1.15; N -0.85 9.69 1.36; H -0.71 8.91 2.00; N -3.39 10.72 1.23; H -2.42 10.34 1.51; N 1.17 7.16 1.55; H 0.92 8.01 2.05"}}, {"copies": 23, "per_nm²": 14.6, "mean_of_all_copies_eV": {"rev-vdW-DF2": 0.6, "r²SCAN+rVV10": 0.59, "optB88-vdW": 0.54, "RPBE": 1.12}, "in_rev-vdW-DF2": {"copies_by_their_bonds": {"N to 2 Ir and 1 Si": 10, "N to 1 Ir and 1 Si": 8, "N to 2 Si": 3, "N to 1 Si": 1, "N to 1 Ir and 2 Si": 1}, "bonds_to_the_slab_Å": {"N–Ir": "2.04 to 2.25", "N–Si": "1.65 to 1.91"}, "to_the_nearest_other_copy_Å": "2.49 to 2.87", "mean_bader_charge_e": -1.11, "work_function_eV": 4.38, "largest_move_of_a_slab_atom_Å": 1.49, "the_last_copy_is_bonded": "N to 1 Ir and 1 Si", "the_last_copy's_wavenumbers_cm-1": "276 398 712 818 947 3321", "structure_Å": "N 2.96 3.69 0.46; H 2.39 4.00 1.25; N 4.25 6.80 2.39; H 4.21 6.13 3.16; N 7.94 0.90 0.55; H 7.36 1.05 1.39; N 3.42 1.27 1.91; H 3.46 1.23 2.94; N 1.94 6.30 0.57; H 2.55 6.77 1.30; N 0.51 10.92 1.14; H -0.31 11.43 1.49; N 9.86 5.85 1.18; H 9.18 6.62 1.41; N 8.22 7.93 1.19; H 7.30 7.89 1.66; N 4.91 8.01 0.13; H 4.58 8.67 0.86; N -0.10 4.64 1.45; H 0.69 4.08 1.80; N 1.05 1.25 0.29; H 0.48 1.75 0.98; N 10.71 1.09 1.60; H 11.48 0.48 1.90; N 11.01 3.41 0.57; H 11.42 3.21 1.50; N 2.00 8.88 0.25; H 2.58 8.46 0.99; N 3.88 10.47 1.21; H 3.06 10.30 1.82; N -3.95 10.95 1.99; H -4.40 11.21 2.87; N 0.31 7.84 2.09; H 0.91 7.91 2.92; N -1.18 6.80 0.32; H -1.81 6.95 1.14; N 6.98 10.16 0.62; H 6.31 10.28 1.40; N -2.63 9.27 0.64; H -2.15 9.84 1.35; N 6.56 5.82 0.52; H 7.07 5.32 1.26; N 5.51 3.45 0.98; H 6.42 3.24 1.42; N 8.29 3.36 1.47; H 8.68 2.59 2.04"}}, {"copies": 28, "per_nm²": 17.8, "mean_of_all_copies_eV": {"rev-vdW-DF2": 0.78, "r²SCAN+rVV10": 0.79, "optB88-vdW": 0.72, "RPBE": 1.32}, "in_rev-vdW-DF2": {"copies_by_their_bonds": {"N to 2 Ir and 1 Si": 10, "N to 1 Ir and 1 Si": 8, "N to 1 Ir and 2 Si": 6, "N to 1 Si": 4}, "bonds_to_the_slab_Å": {"N–Ir": "1.98 to 2.34", "N–Si": "1.62 to 1.90"}, "to_the_nearest_other_copy_Å": "2.35 to 2.74", "mean_bader_charge_e": -1.12, "work_function_eV": 5.22, "largest_move_of_a_slab_atom_Å": 1.78, "the_last_copy_is_bonded": "N to 1 Ir and 2 Si", "the_last_copy's_wavenumbers_cm-1": "385 543 793 930 1203 3032", "structure_Å": "N 1.94 8.37 0.37; H 2.59 7.78 0.95; N -0.50 9.20 1.69; H -0.57 8.38 2.35; N -2.96 12.03 0.36; H -2.57 11.61 1.22; N 8.80 0.74 3.11; H 9.33 0.49 3.94; N 6.45 3.45 0.62; H 7.04 3.89 1.35; N 8.88 3.23 1.69; H 8.80 2.41 2.35; N -2.92 9.42 0.62; H -2.33 9.86 1.35; N 10.22 0.08 0.58; H 11.10 0.19 1.12; N -1.79 6.86 0.65; H -2.64 7.09 1.22; N 4.52 4.00 2.70; H 5.05 3.94 3.57; N -0.57 6.72 3.11; H -0.05 6.46 3.94; N 0.85 6.05 0.58; H 1.73 6.16 1.12; N 1.42 2.65 1.37; H 2.22 2.85 1.99; N 5.22 8.62 1.37; H 6.03 8.82 1.99; N 3.57 3.79 0.29; H 3.02 4.17 1.08; N 11.31 2.40 0.37; H 11.96 1.81 0.95; N 7.37 9.76 0.29; H 6.83 10.14 1.08; N 3.60 6.31 1.12; H 3.86 5.57 1.84; N 7.41 12.28 1.12; H 7.66 11.54 1.84; N 8.32 9.97 2.70; H 8.85 9.91 3.57; N -1.13 4.37 1.41; H -0.45 3.70 1.82; N 8.58 7.36 1.23; H 7.90 7.00 1.92; N 6.42 6.06 0.36; H 6.80 5.64 1.22; N 9.67 4.92 0.09; H 9.22 5.57 0.78; N 7.58 0.89 0.65; H 6.74 1.12 1.22; N 4.78 1.39 1.23; H 4.10 1.03 1.92; N 2.67 10.34 1.41; H 3.35 9.67 1.82; N 0.30 10.89 0.09; H -0.15 11.54 0.78"}}], "denser_layers": "With 29 copies PET-MAD's relaxations left no such layer: two copies came within bonding distance (32 starts). DFT didn't try that count. So the last row is where the search ended, and a real layer may saturate before or after it.", "unevenness": "In rev-vdW-DF2 these counts lie above patches of a thinner and a denser layer: 4 (0.59 eV a cell), 8 (0.75 eV a cell), 12 (0.52 eV a cell), 20 (0.33 eV a cell), 22 (1.04 eV a cell), 23 (1.35 eV a cell). Either the copies gather into islands, or the denser layer rebuilds the face, or the cell or the search missed a lower arrangement.", "lower_structures": ["In rev-vdW-DF2, with 28 in the cell, a start in which two copies came within bonding distance ended 2.47 eV a cell lower, so that layer is at best metastable."], "whether_the_methods_agree_on_further_copies": {"margin_eV": 0.05, "on_each_member's_sign": {"agree": 4, "disagree": 0}, "on_each_pair's_order": {"agree": 5, "disagree": 0, "too_close_to_tell": 1}}, "doubts": ["Some of these results are doubtful; see the notes after them."], "notes_on_the_results": {"doubts": ["With 16, 20, 21, 22, 23, 28 in the cell, atoms of the slab move by up to 1.8 Å, which the listed structures don't show. So those energies include a lifting of atoms or a rebuilding of the face, which wasn't searched for itself. They can lie several eV a cell above the lowest, so no further copy's energy is listed between such a row and the next.", "With 21, 28 in the cell, the slab's top atoms have slid sideways together, by up to 0.4 Å. Whether a thicker slab would do so wasn't tested."]}, "run_times": ["a search for a fragment's layers with the learned potential PET-MAD (160 atoms): 6,702 s on 16 vCPUs (AMD EPYC).", "anneals by molecular dynamics, and relaxations with a learned potential, and not DFT, 10 runs (98 to 152 atoms): 83 to 143 s each on one shared H100.", "relaxations with a learned potential, and not DFT, 10 runs (98 to 152 atoms): 1 to 4 s each on one shared H100.", "rev-vdW-DF2 relaxation of a slab in our DFT code, 42 runs (96 to 152 atoms): 55 to 469 s each on 16 vCPUs (AMD EPYC).", "rev-vdW-DF2 single point on a slab in our DFT code, with a search for lower electronic states, 12 runs (96 to 152 atoms): 29 to 524 s each on 16 vCPUs (AMD EPYC, Intel Xeon).", "r²SCAN+rVV10 single point on a slab in our DFT code, with a search for lower electronic states, 11 runs (96 to 152 atoms): 116 to 301 s each on 16 vCPUs (AMD EPYC).", "optB88-vdW single point on a slab in our DFT code, with a search for lower electronic states, 11 runs (96 to 152 atoms): 31 to 79 s each on 16 vCPUs (AMD EPYC).", "RPBE single point on a slab in our DFT code, with a search for lower electronic states, 11 runs (96 to 152 atoms): 21 to 52 s each on 16 vCPUs (AMD EPYC).", "rev-vdW-DF2 force constants of an adsorbate by finite differences in our DFT code, 10 runs (98 to 152 atoms): 332 to 447 s each on 16 vCPUs (AMD EPYC, Intel Xeon)."]}